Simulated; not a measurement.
{"formula": "W2C", "space_group": "Pnnm", "property": "surface energy and work function", "of": {"face": "(1 0 0)", "termination": "half a plane of C, with W at 1.13 Å beneath it as cut"}, "method": {"name": "r²SCAN on a slab", "program": "dft", "known_error": "In our r²SCAN tests, work functions were 0.2 eV too low on average and up to 0.7 (37 faces of 16 crystals), and five elements' mean surface energies within 21% of measurement; compounds' are untested."}, "notes": ["The surface stress is rough: in our test on one face of a metal, it went from 0.8 to 1.9 N/m with the mesh and the thickness.", "The cut leaves half of one plane on each side, and a face that ends in a whole plane can have very different values.", "The cut breaks 37.7 W–W (2.81 to 2.95 Å) and 18.8 W–C (2.11 to 2.12 Å) bonds per nm², for the two new faces together.", "The slab is bare and stoichiometric. A learned potential (PET-OMat) chose its cut and starting positions, from which r²SCAN relaxed it. A reconstruction may have been missed, and no other thickness was tried.", "The values leave out spin–orbit coupling."], "caution": "The crystal's structure or ground state is in some doubt; see the notes after the results.", "values": {"surface_energy_J_per_m2": 3.07, "work_function_eV": 5.15, "tensile_surface_stress_averaged_over_directions_N_per_m": 2.2, "outer_atoms_move_out_from_slab_middle_A": {"C": -0.25}}, "measured": ["Measured on W2C (phase not stated): work function 4.58 eV (Richardson constant 190 A/cm2K2).", "Measured on W2C (phase not stated): work function 4.58 eV (thermionic emission).", "Measured on W2C (phase not stated): work function 3.8 eV."], "structure": {"cell": {"a": 4.682, "b": 5.272, "c": 3.021}, "sites": [["W", "4g", 0.2405, 0.3414, 0], ["C", "2a", 0, 0, 0]], "relaxed_in": "r²SCAN", "starting_structure": "a calculated one from the Open Quantum Materials Database", "slab": {"atoms": 36, "thickness_A": 14.0, "surface_cell": {"a": 6.04, "b": 6.08, "gamma": 60.2}}}, "ground_state": {"method": "r²SCAN", "program": "dft", "energy_above_hull_meV_per_atom": 116, "magnetic_order": "none"}, "notes_on_the_results": {"notes": ["Another cut of this face gives 3.4 J/m², as the mean of its two sides.", "The remaining notes are on the crystal's structure and ground state.", "Another structure of this formula, one from the Materials Project in space group Pbcn, lies 6 meV per atom below the crystal."]}, "run_times": {"this_property": ["The learned potential PET-OMat, first guess at the structure, which DFT may not use (6 atoms): 7 s on 4 vCPUs (Intel Xeon).", "The learned potential PET-OMat, screening and relaxations of candidate slabs, 3 runs (at most 112 atoms): from 33 s (1 face) to 4.2 min (14 faces) on 16 vCPUs (AMD EPYC), summing to 5.5 min.", "r²SCAN relaxation in a fixed cell, 4 runs (cell with vacuum): from 20 s (18 atoms, 96 k-points, 6 steps) to 37 s (36 atoms, 36 k-points, 8 steps) on 16 vCPUs (AMD EPYC), summing to 1.9 min.", "r²SCAN single point, 8 runs: from 8 s (6 atoms, 2,808 k-points) to 37 s (36 atoms, 81 k-points, cell with vacuum) on 16 vCPUs (AMD EPYC), summing to 2.7 min.", "Together these used 2.7 vCPU-hours.", "These runs were for 4 cuts of its faces together."]}}